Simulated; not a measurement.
{"formula": "BaCu2F8", "space_group": "P-1", "property": "orbital make-up of the electronic states", "method": {"name": "r²SCAN, with Löwdin's projections of the states", "program": "our DFT code", "known_error": "In our tests on 61 crystals, our DFT code and VASP agreed within 0.05 eV on a centre and 1 point on a share nine times in ten, but another choice of orbitals often changes a share by 10 to 60% of itself, and typically moves a centre by 0.1 eV, or by 0.3 for an early metal's d and 0.7 for a metal's p."}, "notes": ["Our DFT code projects the states on free atoms' orbitals, made orthogonal by Löwdin's method, and our own script averages over energy, so counts and shares are approximate.", "A shell's centre is the mean energy of the middle 80% of its filled states, over all its element's atoms, and its marks are the means around their 10% and 90% points. Its count includes its share of the bonds, so a formally empty shell has one too.", "What a shell has below the lowest energy that is counted, as in the 2s bands of N, O and F, is left out, so its count can be short.", "Energies are from the valence-band top, and states are counted down to −12 eV, or −17 for Ba 5p. A shell may have gaps between its marks, so its centre is a mean and needn't be a level. Weight in a distant band can pull a mark far out, and the centre too.", "The shares of the highest filled and the lowest empty state are means over any states that are degenerate with them. Those within 0.3 eV can differ, since a flatter band nearby can outweigh that state.", "The rest of the states lies in shells that aren't named, such as most elements' outer s, or in no orbital, as between the atoms. Most metals' empty p shells aren't projected on, so their neighbours' counts and shares take in part of that weight.", "The empty d shell of Ba is projected on for the shares, and not for the counts.", "The d shell of Ba is wide enough to take in part of the neighbours' states, so its weight in the filled states can be too high.", "These states are calculated without spin–orbit coupling, which would split Ba 5p.", "The remaining notes are on the crystal's structure and ground state.", "r²SCAN can choose the wrong magnetic order, or give one to a crystal that really has none."], "caution": "The crystal's structure or ground state is in some doubt; see the notes after the results.", "structure": {"cell": {"a": 4.654, "b": 6.188, "c": 5.861, "alpha": 75.57, "beta": 70.88, "gamma": 89.7}, "sites": [["Ba", "1a", 0, 0, 0], ["Cu", "2i", 0.4943, 0.492, 0.2539], ["F", "2i", 0.3964, 0.7887, 0.1985], ["F", "2i", 0.3857, 0.7926, 0.7049], ["F", "2i", 0.2279, 0.4198, 0.0862], ["F", "2i", 0.2287, 0.4171, 0.5974]], "relaxed_in": "r²SCAN", "starting_structure": "a calculated one from the Alexandria database"}, "values": {"filled_shells": {"Ba 5p": {"electrons_per_atom": 6.0, "centre_eV": -9.01, "lower_mark_eV": -9.1, "upper_mark_eV": -8.0}, "Cu 3d": {"electrons_per_atom": 8.7, "centre_eV": -3.61, "lower_mark_eV": -5.7, "upper_mark_eV": -1.2}, "F 2p": {"electrons_per_atom": 5.7, "centre_eV": -2.25, "lower_mark_eV": -4.9, "upper_mark_eV": -0.5}}, "shares_within_0.3_eV_of_the_valence_band_top_percent": {"F 2p": 78, "Cu 3d": 20, "the rest": 2}, "shares_within_0.3_eV_of_the_conduction_band_bottom_percent": {"Cu 3d": 61, "F 2p": 36, "the rest": 3}, "shares_of_the_highest_filled_state_percent": {"F 2p": 89, "Cu 3d": 10, "the rest": 1}, "shares_of_the_lowest_empty_state_percent": {"Cu 3d": 63, "F 2p": 34, "the rest": 3}, "other_spins_edge_below_the_valence_band_top_eV": 0.08, "other_spins_edge_above_the_conduction_band_bottom_eV": 6.19, "top_and_bottom_have_opposite_spins": false}, "ground_state": {"method": "r²SCAN", "program": "our DFT code", "energy_above_hull_meV_per_atom": 59, "magnetic_order": "ferromagnetic", "kind_of_order_is_decided_in_this_method": false}, "notes_on_the_results": {"notes": ["The highest energy at which Ba 5p holds most of the states is −8.79 eV, and the next band begins 2.35 eV above that.", "The remaining notes are on the crystal's structure and ground state.", "The crystal's relaxation moved far from the starting structure.", "The magnetic order is undecided, since the lowest states are too close to rank with confidence.", "The gap depends on the order: in r²SCAN and on the same k-points, another state, with opposed spins and no net moment, has a gap that is 0.05 eV wider.", "Without a U, the gap in r²SCAN of a compound with moments on an open d shell can be several times too narrow."]}, "run_times": {"this_property": ["Our DFT code, r²SCAN single point with density of states, 2 runs (11 atoms, 210 k-points, 1,430-point k-mesh for the density of states, spin-polarised): 43 to 51 s each on 16 vCPUs (AMD EPYC).", "Of these, the runs added for the analysis of the shells (methods run: r²SCAN) used 11 vCPU-minutes.", "Of these, the runs added for the analysis of the band edges (methods run: r²SCAN) used 14 vCPU-minutes.", "A calculation may also rest on runs that weren't added for it."]}}